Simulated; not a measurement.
{"formula": "Fe3Si", "space_group": "I4/mmm", "property": "electric field gradients and quadrupole couplings", "method": {"name": "r²SCAN", "program": "dft", "known_error": "In our tests on 74 crystals, none a known magnet or with a U, 83 quadrupole couplings lay typically 10% from the measured ones, but small ones can be far off, and in four salts with nearly degenerate d orbitals Fe's Mössbauer splittings were mostly 1.6 to 3 times too large."}, "notes": ["The gradients are for atoms at rest. Vzz is the tensor's principal value of largest size. A site's number counts its element's sites in the structure's order.", "The gradients are those of the magnetic state, whose order, uneven filling of the orbitals or slight distortion can give a site a gradient or an asymmetry that the structure's symmetry forbids. Where it makes a site's atoms differ, the largest is given.", "The remaining notes are on the crystal's structure and ground state.", "r²SCAN puts the magnetic metals Cr, Fe and Co too low in energy beside many of their compounds, so one that has been made can seem unstable, most of all where that element is among its competing phases.", "r²SCAN can give a metal moments that are too large, or that the real one lacks, and can choose the wrong order."], "caution": "Some of these results are doubtful; see the notes after them.", "values": {"sites": {"Fe1": {"Vzz_1e21_V_per_m2": -5.75, "asymmetry": 0.32, "Vzz_axis": "at right angles to c"}, "Fe2": {"Vzz_1e21_V_per_m2": 2.03, "asymmetry": 0.0, "Vzz_axis": "along c"}, "Fe3": {"Vzz_1e21_V_per_m2": -6.25, "asymmetry": 0.0, "Vzz_axis": "along c"}, "Si": {"Vzz_1e21_V_per_m2": 0.01}}}, "structure": {"cell": {"a": 3.573, "c": 14.48}, "sites": [["Fe", "4c", 0, 0.5, 0], ["Fe", "4d", 0, 0.5, 0.25], ["Fe", "4e", 0, 0, 0.1215], ["Si", "4e", 0, 0, 0.3714]], "relaxed_in": "r²SCAN", "starting_structure": "a calculated one from the Alexandria database"}, "ground_state": {"method": "r²SCAN", "program": "dft", "energy_above_hull_meV_per_atom": 20, "magnetic_order": "ferromagnetic"}, "notes_on_the_results": {"notes": ["By Löwdin's projections, Fe1's d orbitals hold 6.79 electrons, and dxy + dx²−y² − (dxz + dyz)/2 − dz² is −0.07, with z along the axis of Vzz; Fe2's d orbitals hold 6.81 electrons, and dxy + dx²−y² − (dxz + dyz)/2 − dz² is +0.04, with z along the axis of Vzz; Fe3's d orbitals hold 6.80 electrons, and dxy + dx²−y² − (dxz + dyz)/2 − dz² is −0.11, with z along the axis of Vzz. These counts move charge from anions to cations, so they compare only between sites with like neighbours, and to about 0.03 electron. A positive imbalance makes Vzz more positive, but uneven p orbitals, which aren't counted, often outweigh it.", "At Si, a coarser mesh of k-points may change the gradient by up to a quarter, or by 0.04 × 10²¹ V/m² where it is small.", "At Si the asymmetry comes out as 0.00. Only Vzz is given as a value, and it shows only that the gradient is near zero, since in a metal so small a one may be mostly the k-mesh's noise.", "The remaining notes are on the crystal's structure and ground state.", "The crystal lies 20 meV per atom above another structure of this formula, one from our own calculations in space group Pm-3n."]}, "run_times": {"this_property": ["r²SCAN single point with electric field gradients, 2 runs (8 atoms, spin-polarised): 15 s (1,944 k-points) and 90 s (4,096 k-points) on 16 vCPUs.", "r²SCAN single point (8 atoms, 972 k-points, spin-polarised): 2.1 min on 4 vCPUs (Intel Xeon).", "Together these used 36 vCPU-minutes."]}}